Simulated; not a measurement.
{"formula": "NdSiBO5", "space_group": "P3_1", "property": "effective masses", "method": {"name": "r²SCAN without spin–orbit coupling or phonons, as the bare bands' conductivity masses, averaged over each edge's carriers at 300 K", "program": "Our DFT code and BoltzTraP2 26.3.1", "known_error": "We have no test with 4f electrons in the core, and in our tests against HSE06 with spin–orbit coupling, r²SCAN's mean masses were 8% off for the electrons of 12 semiconductors and 13% off for the holes of nine, which were mostly too light."}, "notes": ["A carrier's mass is the harmonic mean over directions.", "The distance to the next band is the least at one k-point, among the states within 0.1 eV of the edge.", "A density-of-states mass gives the effective density of states at 300 K, and can lie under the conductivity mass where a band isn't parabolic.", "Real 4f levels, which are left out, can lie within the gap, and then take the place of a band edge.", "Values are capped at 50 mₑ. A heavier mass is only rough, and the interpolation's noise can make it far too light.", "Coordinates of k are in the reciprocal axes of the conventional cell.", "The remaining notes are on the crystal's structure and ground state.", "Nd is calculated as trivalent, with its 4f electrons held in the core, so their moment and levels are left out. Its PAW file is pslibrary's, regenerated with an added f projector that was set by agreement with VASP.", "The gap in r²SCAN is usually too narrow, but the 4f levels that are left out, above all Pr's and Tb's, can really lie inside a wide gap, and make the real one narrower still."], "caution": "The crystal's structure or ground state is in some doubt; see the notes after the results.", "values": {"electron_mass_mₑ": 2.4, "electron_masses_by_direction_mₑ": {"in the ab plane": 2.6, "along c": 2.1}, "electron_density_of_states_mass_mₑ": 1.8, "effective_density_of_conduction_states_at_300_K_per_cm3": 6e+19, "conduction_bottom_at": "Γ", "distance_to_the_next_conduction_band_eV": 0.01, "hole_mass_mₑ": 2.6, "hole_masses_by_direction_mₑ": {"in the ab plane": "over 50", "along c": 0.9}, "hole_density_of_states_mass_mₑ": 8.8, "effective_density_of_valence_states_at_300_K_per_cm3": 6.6e+20, "valence_top_at": "near k = (0.67, −0.33, 0.01)", "distance_to_the_next_valence_band_eV": 0.42}, "structure": {"cell": {"a": 6.831, "c": 6.623}, "sites": [["Nd", "3a", 0.0007, 0.4169, 0], ["Si", "3a", 0.4167, -0.0017, 0.1643], ["B", "3a", 0.1162, 0.1, 0.3626], ["O", "3a", 0.0673, 0.0127, 0.5655], ["O", "3a", 0.1395, 0.3315, 0.3491], ["O", "3a", 0.1481, 0.6043, 0.6647], ["O", "3a", 0.3514, 0.1557, 0.3082], ["O", "3a", 0.5252, 0.3903, 0.6676]], "relaxed_in": "r²SCAN", "starting_structure": "a calculated one from the Materials Project"}, "ground_state": {"method": "r²SCAN", "program": "our DFT code", "energy_above_hull_meV_per_atom": 0, "magnetic_order_without_4f_moments": "none"}, "notes_on_the_results": {"notes": ["Holes, whose edge lies at a point near k = (0.67, −0.33, 0.01): 65 mₑ in the ab plane and 0.90 along c, with a harmonic mean of 2.62. Their density-of-states mass, with all bands and valleys, is 8.82 mₑ. At the edge's own wavevector, the next band lies 0.63 eV lower. Among the states within 0.1 eV of the edge, that vertical distance falls to about 0.42 eV.", "The remaining notes are on the crystal's structure and ground state.", "Learned potentials relaxed some other structures of this formula and put them higher, and DFT didn't calculate them, so one may still be lower."]}, "run_times": {"this_property": ["Our DFT code, r²SCAN single point with band energies, 6 runs (24 atoms, 4×4×4 k-mesh): from 10 s (bands at 251 k-points) to 25 s (bands at 22 k-points) on 16 vCPUs, summing to 1.7 min.", "BoltzTraP2, band interpolation and Boltzmann transport (24 atoms, 8 bands, 531 irreducible k-points): 15 s on 4 vCPUs (Intel Xeon).", "Together these used 28 vCPU-minutes."]}}